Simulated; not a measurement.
{"formula": "Na2LiGaAs2", "space_group": "Cmce", "property": "phonon spectrum", "method": {"name": "harmonic phonons by finite displacements in r²SCAN", "program": "The DFT code for the forces and phonopy 4.13 for the interpolation, with our own scripts for the force constants and sums", "known_error": "In our tests of r²SCAN on insulators without moments, the highest optical frequency at Γ, without any longitudinal shift, was typically 1.3% from the measured one (91 crystals) and the entropy at 298 K 1.2% (62), with nine in ten within about 6 and 4%, but one soft polar mode was 30% too low."}, "notes": ["The force constants are from frozen waves at 6 distinct wavevectors, on a superlattice that is at least 11 Å across.", "The LO–TO splitting is from Born charges and ε∞ found by perturbation theory with r²SCAN.", "The sums over the modes are given whether or not the crystal survives to each temperature, and leave out anharmonicity and thermal expansion.", "An instability between the calculated wavevectors could be missed, as could a weak one to a uniform strain.", "The Debye temperature is that of a Debye spectrum with the same mean frequency, and can lie far from the usual one, which rests on the sound waves.", "The dispersion's lines are in the reciprocal axes of the conventional cell, and run from Γ up to the wave that doubles the primitive cell. A point with * is interpolated, which is least sure for the lowest branches, and can make a real mode imaginary. At ζ = 0 the longitudinal modes have their shift for that direction.", "Wavevectors q are in the reciprocal axes of the conventional cell.", "The remaining notes are on the crystal's structure and ground state.", "The gap in r²SCAN is typically 20 to 30% too narrow, by our tests."], "structure": {"cell": {"a": 12.007, "b": 13.967, "c": 5.879}, "sites": [["Na", "8e", 0.25, 0.1774, 0.25], ["Na", "8f", 0, 0.1758, 0.7204], ["Li", "8d", 0.3805, 0, 0], ["Ga", "8d", 0.1317, 0, 0], ["As", "8e", 0.25, 0.3931, 0.25], ["As", "8f", 0, 0.1065, 0.2176]], "relaxed_in": "r²SCAN", "starting_structure": "a measured one from the Crystallography Open Database"}, "values": {"has_imaginary_modes": false, "highest_frequency_cm-1": 393, "optical_frequencies_at_gamma_cm-1": [70, 71, 84, 86, 87, 90, 95, 97, 98, 104, 104, 105, 108, 108, 112, 114, 121, 122, 124, 124, 125, 127, 129, 132, 133, 138, 140, 145, 150, 150, 153, 154, 154, 154, 157, 157, 158, 164, 165, 166, 176, 177, 182, 183, 184, 188, 191, 192, 195, 198, 198, 198, 202, 217, 221, 223, 227, 318, 321, 327, 330, 341, 354, 355, 368, 369, 380, 384, 393], "frequencies_at_zone_boundary_cm-1": {"q = (1, 0, 0)": [39, 42, 61, 62, 72, 75, 77, 89, 93, 97, 99, 102, 103, 103, 104, 108, 109, 113, 114, 115, 121, 124, 126, 129, 131, 131, 132, 132, 135, 140, 144, 145, 148, 151, 154, 154, 156, 159, 162, 164, 165, 165, 171, 174, 175, 180, 182, 184, 188, 191, 194, 196, 197, 198, 203, 206, 218, 219, 229, 234, 318, 321, 327, 335, 339, 354, 356, 365, 365, 379, 386, 391], "q = (1/2, 1/2, 0)": [44, 44, 52, 52, 66, 66, 84, 84, 96, 96, 101, 101, 104, 104, 107, 107, 112, 112, 118, 118, 120, 120, 125, 125, 129, 129, 134, 134, 140, 140, 141, 141, 146, 146, 157, 157, 158, 158, 166, 166, 167, 167, 171, 171, 180, 180, 182, 182, 187, 187, 196, 196, 198, 198, 210, 210, 220, 220, 229, 229, 323, 323, 327, 327, 347, 347, 359, 359, 375, 375, 389, 389], "q = (0, 0, 1/2)": [66, 66, 73, 73, 77, 77, 82, 82, 89, 89, 89, 89, 105, 105, 108, 108, 110, 110, 121, 121, 124, 124, 125, 125, 129, 129, 131, 131, 136, 136, 139, 139, 145, 145, 146, 146, 158, 158, 166, 166, 167, 167, 179, 179, 185, 185, 188, 188, 190, 190, 197, 197, 207, 207, 210, 210, 219, 219, 236, 236, 321, 321, 328, 328, 345, 345, 361, 361, 371, 371, 389, 389], "q = (1/2, 1/2, 1/2)": [69, 69, 73, 73, 75, 75, 90, 90, 95, 95, 95, 95, 105, 105, 108, 108, 111, 111, 118, 118, 125, 125, 129, 129, 131, 131, 131, 131, 134, 134, 134, 134, 139, 139, 145, 145, 162, 162, 163, 163, 172, 172, 174, 174, 181, 181, 185, 185, 192, 192, 193, 193, 207, 207, 208, 208, 223, 223, 234, 234, 324, 324, 324, 324, 345, 345, 357, 357, 372, 372, 389, 389], "q = (1, 0, 1/2)": [72, 72, 81, 81, 84, 84, 91, 91, 94, 94, 95, 95, 97, 97, 97, 97, 113, 113, 126, 126, 127, 127, 128, 128, 132, 132, 135, 135, 136, 136, 136, 136, 139, 139, 144, 144, 154, 154, 160, 160, 168, 168, 174, 174, 174, 174, 187, 187, 188, 188, 196, 196, 208, 208, 210, 210, 224, 224, 234, 234, 321, 321, 327, 327, 345, 345, 358, 358, 369, 369, 390, 390]}, "dispersion_cm-1": {"(ζ, 0, 0)": {"ζ = 0": [0, 0, 0, 70, 71, 84, 86, 87, 90, 95, 97, 98, 104, 105, 105, 108, 112, 114, 116, 121, 122, 124, 124, 125, 127, 129, 132, 133, 140, 140, 145, 149, 150, 154, 154, 154, 156, 157, 157, 158, 163, 165, 166, 177, 177, 182, 183, 184, 191, 192, 195, 198, 198, 199, 202, 217, 221, 223, 224, 227, 321, 327, 328, 330, 341, 354, 355, 368, 369, 380, 384, 393], "ζ = 1/2*": [32, 43, 56, 61, 61, 68, 82, 85, 92, 98, 99, 99, 104, 104, 105, 108, 115, 116, 117, 117, 119, 125, 125, 125, 127, 129, 134, 135, 136, 138, 144, 144, 151, 152, 153, 158, 159, 159, 160, 160, 161, 163, 173, 174, 180, 182, 183, 184, 187, 188, 195, 197, 198, 198, 209, 211, 217, 224, 228, 229, 323, 323, 325, 331, 347, 348, 358, 360, 375, 375, 388, 390], "ζ = 1": [39, 42, 61, 62, 72, 75, 77, 89, 93, 97, 99, 102, 103, 103, 104, 108, 109, 113, 114, 115, 121, 124, 126, 129, 131, 131, 132, 132, 135, 140, 144, 145, 148, 151, 154, 154, 156, 159, 162, 164, 165, 165, 171, 174, 175, 180, 182, 184, 188, 191, 194, 196, 197, 198, 203, 206, 218, 219, 229, 234, 318, 321, 327, 335, 339, 354, 356, 365, 365, 379, 386, 391]}, "(0, ζ, 0)": {"ζ = 0": [0, 0, 0, 70, 71, 84, 86, 87, 90, 95, 97, 98, 104, 104, 105, 108, 108, 112, 114, 121, 122, 124, 124, 125, 127, 129, 132, 133, 138, 140, 145, 150, 153, 153, 154, 154, 154, 157, 157, 163, 165, 166, 176, 177, 182, 183, 184, 186, 188, 191, 192, 198, 198, 199, 202, 203, 217, 221, 223, 236, 318, 321, 327, 330, 341, 354, 356, 368, 369, 380, 384, 393], "ζ = 1/2*": [27, 28, 50, 64, 65, 77, 81, 93, 94, 96, 97, 100, 100, 101, 108, 109, 110, 114, 118, 118, 119, 119, 125, 127, 128, 131, 132, 136, 137, 141, 141, 143, 146, 151, 155, 156, 160, 162, 164, 165, 167, 170, 170, 171, 175, 178, 183, 186, 189, 190, 193, 197, 198, 199, 204, 204, 218, 219, 226, 235, 318, 321, 327, 332, 340, 354, 356, 366, 367, 380, 385, 392], "ζ = 1": [39, 42, 61, 62, 72, 75, 77, 89, 93, 97, 99, 102, 103, 103, 104, 108, 109, 113, 114, 115, 121, 124, 126, 129, 131, 131, 132, 132, 135, 140, 144, 145, 148, 151, 154, 154, 156, 159, 162, 164, 165, 165, 171, 174, 175, 180, 182, 184, 188, 191, 194, 196, 197, 198, 203, 206, 218, 219, 229, 234, 318, 321, 327, 335, 339, 354, 356, 365, 365, 379, 386, 391]}, "(0, 0, ζ)": {"ζ = 0": [0, 0, 0, 70, 71, 84, 86, 87, 90, 95, 97, 98, 104, 104, 105, 108, 108, 112, 114, 121, 123, 124, 124, 125, 127, 129, 132, 133, 138, 145, 149, 150, 153, 153, 154, 154, 154, 157, 157, 158, 163, 166, 167, 176, 177, 182, 183, 184, 188, 191, 192, 195, 198, 199, 202, 210, 217, 221, 227, 239, 318, 321, 327, 330, 342, 354, 355, 369, 379, 380, 384, 393], "ζ = 1/4*": [32, 42, 57, 69, 71, 79, 81, 84, 87, 93, 97, 99, 103, 108, 109, 109, 111, 115, 115, 119, 121, 121, 123, 124, 124, 132, 135, 136, 136, 140, 141, 143, 146, 150, 151, 154, 155, 159, 160, 165, 169, 172, 173, 174, 176, 184, 185, 186, 187, 191, 195, 197, 201, 204, 206, 211, 218, 219, 234, 237, 319, 321, 327, 330, 343, 351, 355, 366, 375, 376, 386, 392], "ζ = 1/2": [66, 66, 73, 73, 77, 77, 82, 82, 89, 89, 89, 89, 105, 105, 108, 108, 110, 110, 121, 121, 124, 124, 125, 125, 129, 129, 131, 131, 136, 136, 139, 139, 145, 145, 146, 146, 158, 158, 166, 166, 167, 167, 179, 179, 185, 185, 188, 188, 190, 190, 197, 197, 207, 207, 210, 210, 219, 219, 236, 236, 321, 321, 328, 328, 345, 345, 361, 361, 371, 371, 389, 389]}}, "density_of_states": {"bin_width_cm-1": 20, "percent_of_modes": [0, 1, 2, 5, 9, 11, 15, 9, 11, 11, 6, 4, 0, 0, 0, 0, 5, 5, 4, 3]}, "mean_frequency_cm-1": 177, "mean_frequency_by_element_cm-1": {"Na": 139, "Li": 341, "Ga": 160, "As": 142}, "debye_temperature_of_the_mean_frequency_K": 340, "widest_gap_cm-1": 79, "branch_groups": [{"branches": 60, "range_cm-1": [0, 239], "kinetic_energy_percent": {"Na": 40, "As": 39, "Ga": 20}}, {"branches": 12, "range_cm-1": [318, 393], "kinetic_energy_percent": {"Li": 94}}], "zero_point_energy_meV_per_atom": 33.0, "vibrational_free_energy_meV_per_atom": {"50 K": 33, "100 K": 29, "200 K": 10, "298 K": -19, "600 K": -150, "1000 K": -384}, "vibrational_entropy_J_per_K_mol_atoms": {"50 K": 3.1, "100 K": 10.9, "200 K": 23.9, "298 K": 32.8, "600 K": 49.6, "1000 K": 62.2}, "isochoric_heat_capacity_J_per_K_mol_atoms": {"50 K": 7.0, "100 K": 15.4, "200 K": 21.4, "298 K": 23.2, "600 K": 24.5, "1000 K": 24.8}, "isochoric_specific_heat_at_298_K_J_per_g_K": 0.511, "mean_on_site_force_constant_N_per_m": {"Na": 28, "Li": 49, "Ga": 122, "As": 103}, "rms_displacement_along_one_axis_at_298_K_Å": {"Na": 0.146, "Li": 0.126, "Ga": 0.097, "As": 0.098}, "rms_displacement_along_one_axis_at_0_K_Å": {"Na": 0.075, "Li": 0.088, "Ga": 0.044, "As": 0.044}, "rms_displacement_by_axis_at_298_K_Å": {"Na": {"a": 0.161, "b": 0.133, "c": 0.143}, "Li": {"a": 0.122, "b": 0.134, "c": 0.122}, "Ga": {"a": 0.094, "b": 0.103, "c": 0.095}, "As": {"a": 0.097, "b": 0.099, "c": 0.097}}}, "ground_state": {"method": "r²SCAN", "program": "dft", "energy_above_hull_meV_per_atom": 0, "magnetic_order": "none"}, "notes_on_the_results": {"notes": ["The optical frequencies at Γ are without the shift of the longitudinal modes, which takes none above the highest.", "The zone's boundary is listed only where a wave doubles the cell. The softest mode there has 59% of its kinetic energy on As and 32% on Ga, and moves the atoms mostly along a."]}, "run_times": {"this_property": ["r²SCAN single point (24 atoms, 64 k-points): 34 s on 4 vCPUs (AMD EPYC).", "r²SCAN single point, 93 runs: from 18 s (24 atoms, 64 k-points) to 48 s (48 atoms, 32 k-points) on 16 vCPUs (AMD EPYC), summing to 56 min.", "r²SCAN DFPT permittivity and Born charges with their ground state (24 atoms, 54 k-points, further k-points of its own for the field's response): 2.4 min on 16 vCPUs (AMD EPYC).", "phonopy, phonon spectrum and thermal properties from given force constants (24 atoms): 4 s on 4 vCPUs (AMD EPYC).", "phonopy, phonon density of states from given force constants (24 atoms): 3 s on 4 vCPUs (AMD EPYC).", "phonopy, phonon dispersion from given force constants (24 atoms): 1 s on 4 vCPUs (AMD EPYC).", "Together these used 16 vCPU-hours."]}}